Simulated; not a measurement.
{"formula": "K3Ag2O4", "space_group": "Cmcm", "property": "electric field gradients and quadrupole couplings", "method": {"name": "r²SCAN", "program": "dft", "known_error": "In our tests on 74 crystals, none a known magnet or with a U, 83 quadrupole couplings lay typically 10% from the measured ones, but small ones can be far off, and in four salts with nearly degenerate d orbitals Fe's Mössbauer splittings were mostly 1.6 to 3 times too large."}, "notes": ["The gradients are for atoms at rest. Vzz is the tensor's principal value of largest size. A coupling is the size of eQVzz/h, for the isotope's tabulated quadrupole moment Q (Stone, IAEA, INDC(NDS)-0833, 2021). A site's number counts its element's sites in the structure's order.", "The gradients are those of the magnetic state, whose order, uneven filling of the orbitals or slight distortion can give a site a gradient or an asymmetry that the structure's symmetry forbids. Where it makes a site's atoms differ, the largest is given. An NQR line leaves out the hyperfine field of that order, which would split it.", "The remaining notes are on the crystal's structure and ground state.", "r²SCAN can choose the wrong magnetic order, or give one to a crystal that really has none."], "caution": "Some of these results are doubtful; see the notes after them.", "structure": {"cell": {"a": 6.241, "b": 9.091, "c": 11.846}, "sites": [["K", "4c", 0, 0.3122, 0.25], ["K", "8f", 0, 0.3502, 0.5638], ["Ag", "4a", 0, 0, 0], ["Ag", "4c", 0, 0.9263, 0.25], ["O", "16h", 0.2183, 0.0781, 0.6088]], "relaxed_in": "r²SCAN", "starting_structure": "a guess, made by putting other elements into another crystal's structure, and relaxing or resizing it with learned potentials"}, "values": {"sites": {"K1": {"Vzz_1e21_V_per_m2": 2.82, "asymmetry": 0.12, "Vzz_axis": "along b", "isotope": "39K", "quadrupole_coupling_size_MHz": 4.12, "highest_NQR_line_MHz": 2.06}, "K2": {"Vzz_1e21_V_per_m2": 2.6, "asymmetry": 0.3, "Vzz_axis": "at 45° to its shortest bond (to O)", "isotope": "39K", "quadrupole_coupling_size_MHz": 3.79, "highest_NQR_line_MHz": 1.92}, "Ag1": {"Vzz_1e21_V_per_m2": 4.42, "asymmetry": 0.74}, "Ag2": {"Vzz_1e21_V_per_m2": 14.9, "asymmetry": 0.49}, "O": {"Vzz_1e21_V_per_m2": -10.3, "asymmetry": 0.8, "isotope": "17O", "quadrupole_coupling_size_MHz": 6.39, "highest_NQR_line_MHz": 1.75}}}, "ground_state": {"method": "r²SCAN", "program": "dft", "energy_above_hull_meV_per_atom": 0, "magnetic_order": "antiferromagnetic"}, "notes_on_the_results": {"notes": ["Where the asymmetry is near 1, Vzz's sign and axis say little.", "The remaining notes are on the crystal's structure and ground state.", "Without a U, the gap in r²SCAN of a compound with moments on an open d shell can be several times too narrow."]}, "run_times": {"this_property": ["r²SCAN single point with electric field gradients (36 atoms, 72 k-points, spin-polarised): 66 s on 16 vCPUs (AMD EPYC)."]}}